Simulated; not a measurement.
{"formula": "AcCrO4", "space_group": "I4_1/amd", "property": "relaxed structure and formation energy", "method": {"name": "r²SCAN+U (U = 1 eV on Cr)", "program": "dft", "known_error": "On oxides and halides with a U in our tests, it missed measured formation enthalpies by 0.03 eV per atom and volumes by 1% on average."}, "notes": ["A learned potential took the relaxation's first steps, and DFT finished it. No distortion of lower symmetry was looked for, except any that an order of spins or orbitals brings, so the crystal may be unstable against one.", "The values with spin–orbit coupling rest on a further run, with no atom moved and the spins started along c. All the others leave it out.", "The hull is built from a list of measured and predicted phases of these elements, in the same method. Most of those were relaxed by a learned potential and then loosely by DFT, which in a few left the potential's cell as it was.", "The energies of the metals with a U, and of O₂, F₂ and Cl₂, each have a shift that is fitted to measured formation enthalpies.", "The formation energy is relative to Cr's fitted energy, fcc Ac and O₂'s fitted energy.", "Actinium has no stable isotope, so this crystal is radioactive.", "r²SCAN+U can choose the wrong magnetic order, or give one to a crystal that really has none."], "caution": "Some of these results are doubtful; see the notes after them.", "structure": {"origin_choice": 2, "cell": {"a": 7.609, "c": 6.675}, "sites": [["Cr", "4a", 0, 0.75, 0.125], ["Ac", "4b", 0, 0.25, 0.375], ["O", "16h", 0, 0.0786, 0.7112]], "relaxed_in": "r²SCAN+U (U = 1 eV on Cr)", "before_relaxation": {"source": "a calculated one from the Open Quantum Materials Database", "space_group": "I4_1/amd", "origin_choice": 2, "cell": {"a": 7.607, "c": 6.665}, "sites": [["Cr", "4a", 0, 0.75, 0.125], ["Ac", "4b", 0, 0.25, 0.375], ["O", "16h", 0, 0.0727, 0.7144]]}}, "values": {"formation_energy_eV_per_atom": -2.791, "energy_above_hull_meV_per_atom": 34, "band_gap_eV": 0.55, "gap_is_direct": true, "least_direct_gap_eV": 0.55, "density_g_per_cm3": 5.9, "volume_Å3_per_atom": 16.1, "magnetic_order": "antiferromagnetic", "kind_of_order_is_decided_in_this_method": true, "net_moment_μB_per_formula_unit": 0.0, "formation_energy_with_spin_orbit_eV_per_atom": -2.789, "band_gap_with_spin_orbit_eV": 0.55, "dimensions_of_bonding": 3, "is_polar": false, "nearest_neighbours_Å": {"Cr–O": 1.7, "Ac–O": 2.57}, "neighbours": {"Cr": "4 O at 1.70 Å [CrO₄ tetrahedron, angles 100 to 114°]", "Ac": "8 O (4 at 2.57 and 4 at 2.60 Å)", "O": "1 Cr at 1.70 Å and 2 Ac at 2.57 and 2.60 Å"}, "shortest_distances_of_other_pairs_Å": {"Cr–Ac": 3.34}, "lowest_mixture_of_other_formulas": [{"formula": "Ac2CrO6", "space_group": "C2/c", "share_of_atoms": 0.625, "formation_energy_eV_per_atom": -3.024, "structure_is_by_analogy": true}, {"formula": "Ac2Cr3O12", "space_group": "Fddd", "share_of_atoms": 0.236, "formation_energy_eV_per_atom": -2.433, "structure_is_by_analogy": true}, {"formula": "Cr2O3", "space_group": "R-3c", "share_of_atoms": 0.139, "formation_energy_eV_per_atom": -2.375, "structure_is_from": "the Materials Project"}], "energy_above_that_mixture_meV_per_atom": 3}, "notes_on_the_results": {"notes": ["Through its 4 O, Cr shares edges with 2 Ac, and corners with 4 Ac. Through its 8 O, Ac shares edges with 2 Cr and 4 Ac, and corners with 4 Cr.", "The crystal lies 34 meV per atom above another structure of this formula, one built by analogy with a form of LaCrO₄, in space group P2_1/c. That structure has a formation energy of −2.825 eV per atom and 14.7 Å³ per atom, and is listed with 24 atoms in its primitive cell. On its own mesh of k-points, that structure's gap is 0.5 eV in r²SCAN+U (a full calculation may find another magnetic order, and a gap that differs by about 1 eV).", "The relaxed crystal is itself among the listed phases, one built by analogy with a form of PrCrO₄.", "Occupations of the d shells' natural orbitals, out of 1 for each spin, with U = 1 eV on Cr: Cr, majority 0.96, 0.43 × 2, 0.41, 0.36 and minority 0.38 × 2, 0.34, 0.33, 0.26.", "The electrons with a U may settle in several states, and this is the lowest that a search found in this cell.", "The band gap is direct, at the zone-boundary point k = (1, 0, 0). The conduction bands are as low at Γ, to within 0.01 eV. Here k is in the reciprocal axes of the conventional cell.", "In our tests on oxides of tetravalent or pentavalent Cr, so narrow a gap in r²SCAN with a U was typically a quarter of HSE06's. So it may be several times too narrow, though the only one that we could set against measurement was too wide."]}, "run_times": {"relaxation_and_ground_state": ["The learned potential PET-OMat, first guess at the structure, which DFT may not use (12 atoms): 7 s on 4 vCPUs (AMD EPYC).", "r²SCAN+U single point, 16 runs (12 atoms): from 14 s (5×5×5 k-mesh, light settings) to 61 s (45 k-points, spin-polarised) on 4 vCPUs, summing to 8.7 min.", "r²SCAN+U single point, 7 runs (24 atoms, spin-polarised, light settings): from 17 s (48 k-points) to 33 s (108 k-points) on 16 vCPUs, summing to 2.9 min.", "r²SCAN+U search for the lowest filling of the orbitals, 2 runs (12 atoms, 3×3×3 k-mesh, spin-polarised, light settings): 9 s to 2.3 min each on 4 vCPUs.", "r²SCAN+U relaxation (12 atoms, 5×5×5 k-mesh, spin-polarised, 6 steps): 37 s on 16 vCPUs (AMD EPYC).", "r²SCAN+U single point with band energies (12 atoms, 192 k-points, bands at 66 k-points, spin-polarised): 31 s on 16 vCPUs (AMD EPYC).", "r²SCAN+U single point with band energies, 2 runs (12 atoms, spin-polarised): 23 s (4×4×4 k-mesh, bands at 9 k-points) and 91 s (192 k-points, bands at 6 k-points) on 4 vCPUs.", "r²SCAN+U+SOC single point with band energies (12 atoms, 4×4×4 k-mesh, bands at 9 k-points): 50 s on 16 vCPUs (AMD EPYC).", "Together these used 2.2 vCPU-hours."]}}